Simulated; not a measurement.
{"formula": "Ba7Sr2", "space_group": "P-31m", "property": "magnetic ground state among collinear orders", "method": {"name": "r²SCAN", "program": "dft", "known_error": "On metals with no moment on V to Ni or in an f shell in our tests, it told rightly whether a magnet has a net moment or is an antiferromagnet in 4 of 7, gave moments to 7 of 18 that have no magnetic order, and made weak magnets' moments several times too large. Its competing phases and elements may have used any of our builds. Put on one zero, their energies agreed within 0.13 meV per atom in nine of ten, but about one magnetic run in fifty ended in another state."}, "notes": ["The moments are spins alone, and a site's is that within a sphere whose radius is about 0.4 of its atom's shortest bond.", "A label such as Ba2 counts that element's sites, in the structure's order."], "caution": "Some of these results are doubtful; see the notes after them.", "structure": {"cell": {"a": 7.909, "c": 10.976}, "sites": [["Ba", "1a", 0, 0, 0], ["Ba", "6k", 0.3373, 0, 0.3287], ["Sr", "2c", "1/3", "2/3", 0]], "relaxed_in": "r²SCAN", "starting_structure": "a calculated one from the Alexandria database"}, "values": {"magnetic_order": "antiferromagnetic", "kind_of_order_is_decided_in_this_method": false, "net_moment_μB_per_formula_unit": 0.0}, "ground_state": {"method": "r²SCAN", "program": "dft", "energy_above_hull_meV_per_atom": 13}, "notes_on_the_results": {"notes": ["By their coarse meshes of k-points, the list's energies can be several meV off.", "The magnetic order is undecided, since the lowest states are too close to rank with confidence. The values are for one of them. Spins are parallel out to 6.53 Å, and opposed in all of the Ba2–Ba2 pairs at 7.66 Å and in all at 7.69 Å. The spins form (001) layers 3.8 to 7.2 Å apart, two up and two down. Only some starts reach its moments, and DFT often gives such a metal moments that the real one lacks, so this one's may not be real.", "This is the lowest state found from 14 collinear starts. The list's distances and energies, per magnetic atom, are from rougher runs with fewer k-points, on the structure to which parallel spins first relaxed. With the two compared states relaxed and with the full k-points, this state lies 0.5 meV per magnetic atom below the state with weak moments. The list leaves out further states, from −0.4 up. The atoms that count as magnetic here are 6/7 of the Ba.", "Parallel spins gain 19.0 meV per magnetic atom by a distortion that changes the crystal's symmetry, to which an opposed start led. No other order was obtained there."]}}